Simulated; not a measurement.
{"formula": "NdVGe3", "space_group": "P6_3/mmc", "property": "altermagnetism and spin splitting", "method": {"name": "r²SCAN", "program": "our DFT code", "known_error": "Its classing of a given order agreed with a second analysis for all 137 antiferromagnets in our tests, and r²SCAN overstated the largest splitting by 40% in the one metal that we set against photoemission (Yang et al., arXiv:2405.12575)."}, "notes": ["A mean splitting is over a k-mesh with points where symmetry allows no splitting, which in our tests made it typically 5% too low, and can hide most of a small one.", "The class leaves out the moments of the 4f electrons that are held in the core, and so holds only while those have no order of their own.", "The remaining notes are on the crystal's structure and ground state.", "Nd is calculated as trivalent, with its 4f electrons held in the core, so their moment and levels are left out. Its PAW file is pslibrary's, regenerated with an added f projector that was set by agreement with VASP.", "r²SCAN can give a metal moments that are too large, or that the real one lacks, and can choose the wrong order."], "structure": {"cell": {"a": 6.216, "c": 5.746}, "sites": [["Nd", "2c", "1/3", "2/3", 0.25], ["V", "2a", 0, 0, 0], ["Ge", "6h", 0.8029, 0.6058, 0.25]], "relaxed_in": "r²SCAN", "starting_structure": "a calculated one from the Materials Project"}, "values": {"is_altermagnet_without_4f_moments": true, "largest_spin_moment_within_a_sphere_without_4f_moments_μB": 1.53, "wave_type": "g", "mean_splitting_in_the_top_1_eV_of_filled_states_eV": 0.042, "mean_splitting_in_the_bottom_1_eV_of_empty_states_eV": 0.056, "largest_splitting_in_those_filled_states_eV": 0.229, "largest_spin_polarisation_of_a_current_percent": 0, "is_clearly_below_other_sorts_of_order": null, "best_other_order_less_best_altermagnet_meV_per_magnetic_atom": 48}, "ground_state": {"method": "r²SCAN", "program": "our DFT code", "energy_above_hull_meV_per_atom": 0, "magnetic_order_without_4f_moments": "antiferromagnetic"}, "notes_on_the_results": {"notes": ["In the calculated order, spins are opposed in all of the V–V pairs at 2.87 Å. The real crystal's pattern can be another.", "It is an altermagnet, of g-wave type. No translation or inversion takes one spin's atoms to the other's, but a sixfold screw rotation does. So the two spins' bands are split, with a sign that changes across four surfaces through Γ. Of the orders that were searched, the best that isn't an altermagnet lies 48 meV per V higher. That compares the best order of each sort on the structure and k-points of the search's rougher runs, and so leaves out what each gains by relaxing. An order that alternates from cell to cell is no altermagnet. For each of the 3 distinct ways to double the cell, the one that is most like this order was also run, with no atom moved from this order's own relaxed structure. The lowest of those, which alternates across the (100) planes, lies 54 meV per V higher. The energy that is given for the best other order counts the lowest of the doubled cells too.", "The splittings leave out spin–orbit coupling, and are between each band and the same band of the other spin at its k-point. The largest splitting found in the top 1 eV of the filled states is 0.23 eV, between −0.45 and −0.22 eV from the Fermi level, at a point near k = (0.35, 0, 0.22). Bands are paired in order of energy, which understates a splitting where they cross. By its symmetry, a current is unpolarised in every direction. Here k is in the reciprocal axes of the conventional cell."]}, "run_times": {"this_property": ["Our DFT code, r²SCAN single point (10 atoms, 288 k-points, spin-polarised): 28 s on 4 vCPUs (AMD EPYC).", "Our DFT code, r²SCAN single point, 3 runs (20 atoms, 144 k-points, spin-polarised): 22 to 45 s each on 16 vCPUs (AMD EPYC), summing to 92 s.", "Together these used 26 vCPU-minutes."]}}